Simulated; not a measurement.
{"formula": "Y5Te7", "space_group": "C2/m", "property": "plasma frequency and Fermi velocity", "method": {"name": "r²SCAN+rVV10", "program": "The DFT code and BoltzTraP2 26.3.1", "known_error": "In our tests on 28 metals, its plasma frequencies missed the measured ones by 13% in the median and were mostly too high, most of all in the magnets Fe and FeSn, at 1.7 and 2.6 times the measured."}, "notes": ["BoltzTraP2 interpolated the bands from 473 irreducible k-points. The sums over the Fermi surface are at 300 K, without spin–orbit coupling. The plasma frequency is Drude's, unscreened. All electrons are taken to have one mean free path λ, which isn't calculated. Correlations that make electrons heavier are left out."], "values": {"plasma_frequency_eV": 1.86, "rms_fermi_velocity_1e5_m_per_s": 4.32, "resistivity_times_mean_free_path_1e-16_ohm_m2": 71.3, "lowest_plasma_frequency_eV": 0.85, "highest_plasma_frequency_eV": 2.79, "resistivity_times_mean_free_path_along_best_axis_1e-16_ohm_m2": 33.6, "resistivity_times_mean_free_path_along_worst_axis_1e-16_ohm_m2": 258}, "structure": {"cell": {"a": 14.249, "b": 4.223, "c": 13.111, "beta": 104.31}, "sites": [["Y", "2a", 0, 0, 0], ["Y", "4i", 0.1146, 0, 0.4235], ["Y", "4i", 0.2992, 0, 0.1865], ["Te", "2d", 0, 0.5, 0.5], ["Te", "4i", 0.0378, 0, 0.7839], ["Te", "4i", 0.2573, 0, 0.6488], ["Te", "4i", 0.34, 0, 0.9509]], "relaxed_in": "r²SCAN+rVV10", "starting_structure": "a calculated one, made by putting other elements into a structure from the Materials Project or the Crystallography Open Database and relaxing it with the learned potential PET-OMat"}, "ground_state": {"method": "r²SCAN+rVV10", "program": "dft", "energy_above_hull_meV_per_atom": 34, "magnetic_order": "none"}, "notes_on_the_results": {"notes": ["The plasma frequency is 2.79 eV along b, 1.35 at 8° from a and 0.85 at 8° from the normal to the ab plane, with a root mean square of 1.86. On their own k-mesh, these sums have 0.23 states per eV and atom at the Fermi level.", "The resistivity times λ is 33.6 × 10⁻¹⁶ Ω m² along b, 119 at 7° from a and 258 at 7° from the normal to the ab plane, with a harmonic mean of 71.3."]}, "run_times": {"this_property": ["r²SCAN+rVV10 single point with band energies, 5 runs (12 atoms, 120 k-points): from 13 s (bands at 64 k-points) to 36 s (bands at 320 k-points) on 16 vCPUs, summing to 2.3 min.", "BoltzTraP2, band interpolation and Boltzmann transport, 3 runs (12 atoms, 3 bands): from 2 s (64 irreducible k-points) to 3 s (473 irreducible k-points) on 4 vCPUs (Intel Xeon), summing to 7 s.", "Together these used 38 vCPU-minutes."]}}